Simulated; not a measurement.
{"formula": "CuNbO3", "space_group": "C2/m", "property": "point defect", "of": {"defect": "Cu vacancy", "site": ["Cu", "4g", 0, 0.1536, 0]}, "method": {"name": "r²SCAN supercell at one k-point, searched from several starting structures in PBEsol, corrected for its size, and set against HSE06's band edges", "program": "VASP 6.6.1, with our DFT code for the band edges and the permittivity, and pydefect 0.10.1 for the correction", "known_error": "This sort of defect wasn't checked systematically, but donors' levels deeper than 0.1 eV were 0.4 eV from measured ones on average, and anion vacancies' 0.6 eV, and localised holes were up to 0.8 eV too deep; formation energies were 0.5 eV off for Schottky and Frenkel pairs, nearly all in halides, and a like calculation of neutral oxygen vacancies was 0.8 eV off."}, "notes": ["The remaining notes are on the crystal's structure and ground state.", "r²SCAN binds monovalent Cu in oxides too weakly against divalent Cu and the metal, by about 0.1 eV for each Cu atom in our test against measurement. So it makes Cu₂O unstable against CuO and Cu, though the real one is stable.", "r²SCAN puts Cu's and Ag's filled d levels too high, so such a compound's gap is typically 0.8 to 1.5 eV too narrow, and can close."], "caution": "Some of these results are doubtful; see the notes after them.", "structure": {"cell": {"a": 9.545, "b": 8.549, "c": 6.746, "beta": 90.47}, "sites": [["Cu", "4g", 0, 0.1536, 0], ["Cu", "4i", 0.2184, 0, 0.2057], ["Nb", "4h", 0, 0.2015, 0.5], ["Nb", "4i", 0.2519, 0, 0.7297], ["O", "4i", 0.1287, 0, 0.4435], ["O", "4i", 0.3161, 0, 0.9803], ["O", "8j", 0.0956, 0.1636, 0.761], ["O", "8j", 0.131, 0.3381, 0.3913]], "relaxed_in": "r²SCAN", "starting_structure": "a measured one from the Crystallography Open Database"}, "values": {"host_band_gap_eV": 2.21, "stable_charges": [0, -1], "further_charges_may_be_stable": true, "transition_levels": [{"charges": "0/-1", "above_valence_band_eV": 0.51, "below_conduction_band_eV": 1.7, "kind": "hole localised at the defect"}], "formation_energy_with_fermi_level_at_valence_band_top_eV": {"0": 0.9, "-1": 1.41}, "formation_energy_with_fermi_level_in_mid_gap_eV": 0.3, "growth_for_these_energies": {"favours_the_defect": "most", "chemical_potentials_from_elements_at_0_K_eV": {"Cu": 0.0}, "in_equilibrium_with": ["the phases into which the crystal would decompose, in its place", "solid CuO from the Materials Project", "solid Nb₂O₅ from the Materials Project"]}, "unpaired_electrons": {"0": 1, "-1": 0}, "capture_of_a_carrier": {"charge_before": 0, "captures": "electron", "zero_phonon_line_eV": 1.7, "relaxation_energy_eV": 0.36, "mean_phonon_energy_meV": 62, "huang_rhys_factor": 5.8, "classical_barrier_to_nonradiative_capture_eV": 1.26, "emission_peak_if_radiative_eV": 1.34, "emission_width_at_300_K_eV": 0.38}}, "ground_state": {"method": "r²SCAN", "program": "our DFT code", "energy_above_hull_meV_per_atom": 32, "magnetic_order": "none"}, "notes_on_the_results": {"notes": ["Charges from +1 to −1 were calculated, in a supercell of 80 atoms whose images lie 10.9 Å apart. There, at one mean-value k-point, away from Γ, VASP relaxed 13 defect structures with PBEsol, and then, with r²SCAN, the best at each charge that the defect held. A relaxation stops, often at its first step in the second functional, once it is predicted to gain under 4 meV more in the first or 8 meV in the second, and that gain is counted. One that runs out of steps may have up to 50 meV left. The size correction (after Kumagai and Oba) uses a static permittivity of 10 to 26 by axis. Of two sites it is on the one that is lowest at a charge of −1, by 0.03 eV in PBEsol. Its other charges were started only there, and on another site its levels may differ.", "Aligned by the mean electrostatic potential, HSE06's valence-band top lies 0.71 eV below r²SCAN's, and its conduction-band bottom 0.26 eV above r²SCAN's, whose gap is 1.24 eV with the supercell's settings. Unless it is said below, a deep level stays put while those edges move, so its depth changes by that edge's shift.", "At the level (0/−1) the hole is localised on and around one Cu (one with 2 O neighbours). Its energy is taken from the orbital that it empties, in the distorted cell with that orbital filled, since r²SCAN would spread it out, and moves with the valence-band top from r²SCAN to HSE06. It isn't known whether the defect can turn positive, since no starting structure put a second hole into the first one's distortion.", "At a charge of −1, its 2 nearest O (at first 1.86 Å away) move about 0.05 Å outwards. At a charge of 0 the defect has the localised hole. 40% of its orbital is on one Cu, with 43% in all on two more Cu nearby. The first Cu's 2 bonds to O, of 1.84 Å, hardly change.", "These energies put the crystal 32 meV per atom above its competing phases of other formulas, so it is taken as level with them, which narrows the chemical potentials' range or fixes them.", "At a charge of 0 the defect can capture an electron from the conduction-band bottom, which frees 1.70 eV. The atoms then move, by 2.0 amu^½ Å in mass-weighted distance, and give 0.36 eV to phonons, so the emission peaks at 1.34 eV. Of that relaxation, 0.21 eV is the correction for the cell's size, mostly for the ions' polarisation beyond it. The motion and its forces are only those within the cell. By the forces that set off that motion, the phonons' mean energy is 62 meV, and so the Huang–Rhys factor is 5.8. That makes the band 0.35 eV wide at half its height in the cold, and 0.38 eV at 300 K. The two states' parabolas cross 1.3 eV up, which is the classical barrier to capture without light. Any error in HSE06's gap passes into these energies. Stiff modes rule the phonons' mean energy, so the Huang–Rhys factor is a lower bound. The electron is taken from its band's edge, though by this method it first traps itself in this crystal, by perhaps 0.23 eV, which would lower the zero-phonon line by as much. In our tests in GaN, this method's emission peaks were 0.15 to 0.9 eV too low.", "By this method a hole also traps itself in the perfect crystal, by perhaps 0.29 eV, so no more than the rest of its depth binds it to the defect.", "With the Fermi level at the valence-band top, the formation energy is 3.90 eV at a charge of +1. By these runs that charge is never stable, and in a larger cell the defect may not keep it.", "O₂ is taken as no richer than at 1000 K and 1 bar, and all else is at 0 K. With the Fermi level less than 0.80 eV below the conduction-band bottom its energy is below zero, so it would form until it had pushed the Fermi level back."]}, "run_times": {"this_property": ["Our DFT code, r²SCAN single point (20 atoms, 36 k-points): 9 s on 4 vCPUs (AMD EPYC).", "Our DFT code, HSE06 single point with band energies (20 atoms, 75 k-points, bands at 5 k-points): 4.6 min on 16 vCPUs (AMD EPYC).", "Our DFT code, r²SCAN single point with band energies (20 atoms, 72 k-points, bands at 4 k-points): 12 s on 4 vCPUs (AMD EPYC).", "Our DFT code, r²SCAN DFPT Γ-point phonons, permittivity and Born charges with their ground state (20 atoms, 96 k-points, further k-points of its own for the field's response): 1.8 min on 16 vCPUs (AMD EPYC).", "pydefect, finite-size charge corrections, 15 runs: 1 to 4 s each on 4 vCPUs (AMD EPYC), summing to 35 s.", "Its runs, timed or not, include those on the perfect crystal, and any on an element, but not those behind its hull of competing phases."]}}